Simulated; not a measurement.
{"formula": "TiNbSnC", "space_group": "P6_3mc", "property": "Bader charges", "method": {"name": "r²SCAN, with Bader's analysis of the density", "program": "our DFT code", "known_error": "In our tests on over 100 crystals, our DFT code's and VASP's mean charges of an element differed by 0.01 e in the median, and by about 0.3 e at most, in perchlorates, where our DFT code's match a calculation with all the electrons."}, "notes": ["A Bader charge is not an oxidation state: in a salt it's usually smaller, and in an alloy it also counts how the atoms share the space.", "Our own script averages the atoms' charges, and gives any maximum of the density on a bond between two like atoms of a non-metal or metalloid to those atoms.", "Electrons between the atoms, as in an electride, count as an atom's unless the density has a maximum there.", "The values leave out spin–orbit coupling."], "values": {"mean_charges_e": {"Ti": 1.5, "Nb": 1.24, "Sn": -0.76, "C": -1.97}, "mean_basin_volumes_Å3": {"Ti": 9.8, "Nb": 14.0, "Sn": 24.6, "C": 12.6}}, "structure": {"cell": {"a": 3.179, "c": 13.956}, "sites": [["Ti", "2b", "1/3", "2/3", 0], ["Nb", "2b", "1/3", "2/3", 0.3332], ["Sn", "2b", "1/3", "2/3", 0.6651], ["C", "2a", 0, 0, 0.4221]], "relaxed_in": "r²SCAN", "starting_structure": "a calculated one from the Open Quantum Materials Database"}, "ground_state": {"method": "r²SCAN", "program": "our DFT code", "energy_above_hull_meV_per_atom": 0, "magnetic_order": "none"}, "run_times": {"this_property": ["Our DFT code, r²SCAN single point with Bader charges (8 atoms, 1,024 k-points): 34 s on 4 vCPUs (AMD EPYC)."]}}